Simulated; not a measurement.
{"formula": "Mg12RhIn3", "space_group": "P4/mmm", "property": "electric field gradients and quadrupole couplings", "method": {"name": "r²SCAN", "program": "dft", "known_error": "In our tests on 74 crystals, 83 quadrupole couplings of various elements lay typically 10% from the measured ones, and within 25% four times in five, though small ones can be far off."}, "notes": ["Spin–orbit coupling is left out, which can move the gradients at and beside In. In our tests it moved some heavy elements' by next to nothing, and Bi's in Bi₂Se₃ by over half."], "caution": "Some of these results are doubtful; see the notes after them.", "structure": {"cell": {"a": 4.404, "c": 17.282}, "sites": [["Mg", "1a", 0, 0, 0], ["Mg", "1b", 0, 0, 0.5], ["Mg", "2g", 0, 0, 0.2386], ["Mg", "4i", 0, 0.5, 0.1065], ["Mg", "4i", 0, 0.5, 0.3696], ["Rh", "1c", 0.5, 0.5, 0], ["In", "1d", 0.5, 0.5, 0.5], ["In", "2h", 0.5, 0.5, 0.2397]], "relaxed_in": "r²SCAN", "starting_structure": "a calculated one from the Alexandria database"}, "values": {"sites": null}, "ground_state": {"method": "r²SCAN", "program": "dft", "energy_above_hull_meV_per_atom": 40, "magnetic_order": "none"}, "notes_on_the_results": {"notes": ["The gradients are for atoms at rest. Vzz is the tensor's principal value of largest size, in 10²¹ V/m², and η its asymmetry. C_Q is the size of eQVzz/h, for ¹¹⁵In, which has spin 9/2 and Q = +772 mb (Stone, IAEA, INDC(NDS)-0833, 2021). A site's number counts its element's sites in the structure's order. None is given as a value, since a gradient at In didn't settle.", "The gradient at In1 didn't settle, since its Vzz of about +0.89 changes by 0.25 on a coarser mesh of k-points.", "At In2, Vzz = +3.02 along c and η = 0, so ¹¹⁵In has C_Q = 56.4 MHz and its highest NQR line at 9.40 MHz.", "By Löwdin's projections, In2's p orbital along the axis of Vzz holds 1.18 electrons, and the two across it 1.20 each on average. These counts move charge from anions to cations, so they compare only between sites with like neighbours, and to about 0.03 electron. In our tests an imbalance of under 0.2 electron followed the gradient poorly.", "Vzz at other sites: Mg1 +0.68, Mg2 −0.01, Mg3 −0.18, Mg4 −0.46, Mg5 −0.26, Rh −1.27. Vzz at Mg2 and Mg3 is unsure, since it changes much with the k-points.", "At another element's site that isn't called unsure, a coarser mesh of k-points may change the gradient by up to a quarter, or by 0.04 × 10²¹ V/m² where it is small."]}, "run_times": {"this_property": ["r²SCAN single point with electric field gradients (16 atoms, 600 k-points): 15 s on 16 vCPUs (Intel Xeon).", "r²SCAN single point with electric field gradients (16 atoms, 256 k-points): 23 s on 4 vCPUs (AMD EPYC).", "r²SCAN single point (16 atoms, 256 k-points): 36 s on 4 vCPUs (AMD EPYC).", "Together these used 7.9 vCPU-minutes."]}}